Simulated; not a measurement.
{"formula": "Ca4Ir7Sb6", "space_group": "Im-3m", "property": "relaxed structure and formation energy", "method": {"name": "r²SCAN", "program": "our DFT code", "known_error": "On compounds other than oxides and halides in our tests, it missed measured formation enthalpies by 0.06 eV per atom and volumes by 1.6% on average. Its competing phases and elements may have used any of our builds. Put on one zero, their energies agreed within 0.13 meV per atom in nine of ten, but about one magnetic run in fifty ended in another state."}, "notes": ["A learned potential took the relaxation's first steps, and DFT finished it. No distortion of lower symmetry was looked for, except any that an order of spins or orbitals brings, so the crystal may be unstable against one.", "The values with spin–orbit coupling rest on a further run, with no atom moved. All the others leave it out. In our tests on six compounds, our DFT code and VASP differed by 0.01 eV per atom on average in the coupling's effect on the formation energy.", "The hull is built from a list of measured and predicted phases of these elements, in the same method. Most of those were relaxed by a learned potential and then loosely by DFT, which in a few left the potential's cell as it was.", "In our tests the cohesive energies of 22 transition metals missed by 0.4 eV per atom on average, and a compound carries its elements' errors in proportion.", "The states at the Fermi level are averaged over about 0.1 eV.", "A label such as Ir1 counts that element's sites, in the structure's order.", "The formation energy is relative to fcc Ca, fcc Ir and rhombohedral Sb.", "Our list of phases has no other structure of this formula, so none was compared."], "values": {"formation_energy_eV_per_atom": -0.648, "energy_above_hull_meV_per_atom": 0, "cohesive_energy_eV_per_atom": 4.97, "band_gap_eV": 0.0, "states_at_fermi_level_per_eV_per_atom": 0.37, "unenhanced_sommerfeld_coefficient_mJ_per_K2_per_mol_of_atoms": 0.87, "density_g_per_cm3": 11.18, "volume_Å3_per_atom": 19.55, "magnetic_order": "none", "formation_energy_with_spin_orbit_eV_per_atom": -0.623, "band_gap_with_spin_orbit_eV": 0.0, "states_at_fermi_level_with_spin_orbit_per_eV_per_atom": 0.38, "dimensions_of_bonding": 3, "is_polar": false, "nearest_neighbours_Å": {"Ir–Sb": 2.7, "Ca–Ir": 3.09}, "neighbours": {"Ca": "6 Ir at 3.09 Å and 6 Sb at 3.14 Å [distorted cuboctahedron]", "Ir1": "6 Sb at 2.78 Å [octahedron]", "Ir2": "4 Sb at 2.70 Å, 4 Ir at 3.09 Å and 4 Ca at 3.09 Å", "Sb": "5 Ir (4 at 2.70 and 1 at 2.78 Å), 4 Ca at 3.14 Å and 1 Sb at 3.17 Å"}, "lowest_mixture_of_other_formulas": [{"formula": "CaIrSb", "space_group": "Pnma", "share_of_atoms": 0.706, "formation_energy_eV_per_atom": -0.762, "structure_is_from": "OQMD"}, {"formula": "IrSb2", "space_group": "P2_1/c", "share_of_atoms": 0.176, "formation_energy_eV_per_atom": -0.434, "structure_is_from": "the Materials Project"}, {"formula": "Ir", "share_of_atoms": 0.118}], "energy_above_that_mixture_meV_per_atom": -34}, "structure": {"cell": {"a": 8.726}, "sites": [["Ca", "8c", 0.25, 0.25, 0.25], ["Ir", "2a", 0, 0, 0], ["Ir", "12d", 0.25, 0, 0.5], ["Sb", "12e", 0.3183, 0, 0]], "relaxed_in": "r²SCAN", "before_relaxation": {"source": "a guess, made by putting other elements into another crystal's structure, and relaxing or resizing it with learned potentials", "space_group": "Im-3m", "cell": {"a": 8.722}, "sites": [["Ca", "8c", 0.25, 0.25, 0.25], ["Ir", "2a", 0, 0, 0], ["Ir", "12d", 0.25, 0, 0.5], ["Sb", "12e", 0.3187, 0, 0]]}}, "notes_on_the_results": {"notes": ["The relaxed crystal is itself among the listed phases, one built by analogy with a form of Ca₄Rh₇Sb₆.", "No lower state came from starting with parallel or opposed spins."]}, "run_times": {"relaxation_and_ground_state": ["The learned potential PET-MAD, first guess at the structure, which DFT may not use (17 atoms): 9 s on 4 vCPUs (AMD EPYC).", "Our DFT code, r²SCAN single point, 8 runs (17 atoms): from 10 s (5×5×5 k-mesh, light settings) to 20 s (5×5×5 k-mesh, spin-polarised, light settings) on 4 vCPUs (AMD EPYC), summing to 2.0 min.", "Our DFT code, r²SCAN single point, 2 runs (34 atoms, spin-polarised, light settings): 17 s (54 k-points) and 32 s (64 k-points) on 16 vCPUs (AMD EPYC).", "Our DFT code, r²SCAN relaxation (17 atoms, 5×5×5 k-mesh, 4 steps): 10 s on 16 vCPUs (AMD EPYC).", "Our DFT code, r²SCAN single point with band energies (17 atoms, 6×6×6 k-mesh, bands at 47 k-points): 12 s on 16 vCPUs (AMD EPYC).", "Our DFT code, r²SCAN single point with density of states (17 atoms, 4×4×4 k-mesh, 8×8×8 k-mesh for the density of states): 20 s on 4 vCPUs (AMD EPYC).", "Our DFT code, r²SCAN+SOC single point with density of states (17 atoms, 4×4×4 k-mesh, 8×8×8 k-mesh for the density of states): 29 s on 16 vCPUs (AMD EPYC).", "Together these used 37 vCPU-minutes."]}}